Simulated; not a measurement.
{"formula": "Zn2GeSiN4", "space_group": "P2_1", "property": "point defect", "of": {"defect": "Al on Zn's site", "site": ["Zn", "2a", 0.4106, 0.5009, 0.8788]}, "method": {"name": "HSE06 supercell at one k-point, with the atoms held where r²SCAN left them after a search in PBEsol, and corrected for its size", "program": "VASP 6.6.1, with our DFT code for the band gap and the permittivities, and pydefect 0.10.1 for the correction"}, "notes": ["Charges from +1 to −1 were calculated, in a supercell of 64 atoms whose images lie 9.7 Å apart. There, at one mean-value k-point, away from Γ, VASP relaxed twelve defect structures with PBEsol, and then, with r²SCAN, the best at each charge that the defect held. A relaxation stops, often at its first step in the second functional, once it is predicted to gain under 4 meV more in the first or 8 meV in the second, and that gain is counted. One that runs out of steps may have up to 50 meV left. The size correction (after Kumagai and Oba) uses a static permittivity of 9.3 to 10.1 by axis. Of two sites it is on the one that is lowest at a charge of +1, by 0.08 eV in PBEsol. Its other charges were started only there, and on another site its levels may differ.", "Only the nearest neighbours are listed, so longer bonds may be left out.", "The remaining notes are on the crystal's structure and ground state.", "The gap in r²SCAN is typically 20 to 30% too narrow, by our tests."], "caution": "Some of these results are doubtful; see the notes after them.", "structure": {"cell": {"a": 5.343, "b": 5.098, "c": 6.342, "beta": 90.25}, "sites": [["Zn", "2a", 0.0787, 0, 0.3721], ["Zn", "2a", 0.4106, 0.5009, 0.8788], ["Ge", "2a", 0.4245, 0.503, 0.3704], ["Si", "2a", 0.0742, -0.0011, 0.8786], ["N", "2a", 0.0573, 0.3423, 0.9035], ["N", "2a", 0.091, 0.4007, 0.3482], ["N", "2a", 0.3864, 0.8991, 0.8603], ["N", "2a", 0.4361, 0.8653, 0.3879]], "relaxed_in": "r²SCAN", "starting_structure": "a calculated one from the Materials Project"}, "values": {"host_band_gap_eV": 4.16, "stable_charges": [1, 0], "transition_levels": [{"charges": "+1/0", "above_valence_band_eV": 4.12, "below_conduction_band_eV": 0.04, "kind": "shallow donor"}]}, "ground_state": {"method": "r²SCAN", "program": "our DFT code", "energy_above_hull_meV_per_atom": 6, "magnetic_order": "none"}, "notes_on_the_results": {"notes": ["VASP then ran HSE06 on two of the defect's structures and on the perfect cell, with the atoms held. Those are the states that were stable in r²SCAN or might become so, and the hybrid hasn't tested any other charge. The valence-band top is the perfect cell's highest level, moved by r²SCAN's step from its k-point to the true top, and the gap of 4.2 eV is HSE06's by our DFT code.", "As the Fermi level rises through the gap, the defect's charge goes from +1 to 0. (+1/0) is shallow: no deeper state of its electron was found, and a hydrogen-like model with a calculated band mass of 0.28 free-electron masses binds it by roughly 0.04 eV. No negative state was found to be stable in the gap.", "Counting from the valence-band top, the study from r²SCAN's energies, in the same gap, has (+1/0) shallow, about 0.04 eV from the conduction-band bottom by a hydrogen-like model.", "At a charge of +1, it has 4 N at 1.90 to 1.94 Å, where Zn had 4 N at 2.01 to 2.06 Å.", "In HSE06 some of the charge is in a band at a charge of 0, so that state is left out.", "At a charge of −1 the extra electrons spread widely from each of the search's usual starting structures that settled in PBEsol, whose conduction band lies too low. So four distorted starting structures were relaxed again at a k-point where that band lies 0.86 eV higher. The lowest structure that kept those electrons localised was relaxed in r²SCAN at the usual k-point, and kept them there too.", "These further numbers aren't settled. A state at a charge of 0 isn't counted, since some of the charge is in a band. If it is counted, then by HSE06's own states, at +1 and 0, (+1/0) lies 0.41 eV inside the conduction band. The energy of so spread an electron depends on the cell. At its one k-point, the perfect crystal's lowest empty level lies 0.86 eV above the conduction-band bottom, and the electron gains up to 0.19 eV by exchange with itself.", "A shallow level's depth isn't the hybrid's own, since the model takes its mass and permittivity from the study in r²SCAN. HSE06 often makes so wide a gap too narrow, by a few tenths of an eV or, in the widest, by over 2 eV, so levels may lie further from one edge or both than is given, and one just inside the true gap may be missed."], "on_the_method": {"known_error": "Twenty donors' levels were 0.13 eV from measured ones on average, but the eight deeper than 0.1 eV were 0.3 off and the worst 1.2."}}, "run_times": {"this_property": ["Our DFT code, r²SCAN single point (16 atoms, 54 k-points): 17 s on 4 vCPUs (Intel Xeon Platinum 8259CL).", "Our DFT code, HSE06 single point with band energies (16 atoms, 36 k-points, bands at 3 k-points): 67 s on 16 vCPUs (Intel Xeon).", "Our DFT code, r²SCAN single point with band energies (16 atoms, 108 k-points, bands at 4 k-points): 25 s on 4 vCPUs (Intel Xeon 6975P-C).", "Our DFT code, r²SCAN DFPT Γ-point phonons, permittivity and Born charges with their ground state (16 atoms, 54 k-points, further k-points of its own for the field's response): 1.7 min on 4 vCPUs (Intel Xeon 6975P-C).", "pydefect, finite-size charge corrections, 16 runs: 2 to 3 s each on 4 vCPUs (AMD EPYC), summing to 46 s.", "Its runs, timed or not, include those on the perfect crystal, and the semilocal search for the defect's structures."]}}